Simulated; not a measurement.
{"formula": "Cs2KUBr6", "space_group": "Fm-3m", "property": "effective masses", "method": {"name": "r²SCAN+U without spin–orbit coupling or phonons, as the bare bands' conductivity masses, averaged over each edge's carriers at 300 K", "program": "The DFT code and BoltzTraP2 26.3.1"}, "notes": ["The distance to the next band is the least at one k-point, among the states within 0.1 eV of the edge.", "A density-of-states mass is that of one band with both spins which would hold as many carriers.", "The moments are held in their order, which a real crystal may have lost at 300 K. Another order, even of nearly the same energy, can halve or double a heavy mass.", "Values are capped at 50 mₑ. A heavier mass is only rough, and the interpolation's noise can make it far too light.", "These masses can depend strongly on the U, and with the same U two codes differed by a quarter in one of our tests. Real carriers in such a crystal may hop as small polarons, which are left out.", "In reality an actinide's 5f bands are much changed by spin–orbit coupling and by correlation, which are left out, so the figures for any edge that is made of them are only a rough guide.", "The remaining notes are on the crystal's structure and ground state.", "The ground state's moments on uranium are the spins alone, without the orbital moments that spin–orbit coupling brings. The real moments on uranium, and their order, may be quite different, or they may vanish.", "In our tests on UO₂, CeO₂ and CeF₃, the gap in r²SCAN+U was about 1 to 3 eV too narrow (against the measured gaps in Chen and Kaltsoyannis, J. Phys. Chem. C 126, 11426, 2022; Lukens et al., Chemical Science, 2023; and Itoh et al., Journal of Luminescence, 2009).", "With spin–orbit coupling a gap in r²SCAN+U is usually too narrow, so it needn't be nearer the real one than the gap without.", "r²SCAN+U can choose the wrong magnetic order, or give one to a crystal that really has none."], "caution": "Some of these results are doubtful; see the notes after them.", "values": {"electron_mass_mₑ": 0.44, "electron_density_of_states_mass_mₑ": 0.31, "effective_density_of_conduction_states_at_300_K_per_cm3": 4.3e+18, "conduction_bottom_at": "Γ", "distance_to_the_next_conduction_band_of_its_spin_eV": 0.12, "distance_to_the_conduction_bottom_of_the_other_spin_eV": 0.04, "hole_mass_mₑ": "over 50", "hole_density_of_states_mass_mₑ": 22, "effective_density_of_valence_states_at_300_K_per_cm3": 2.5e+21, "valence_top_at": "L", "distance_to_the_next_valence_band_of_its_spin_eV": 0.0, "distance_to_the_valence_top_of_the_other_spin_eV": 2.63}, "structure": {"cell": {"a": 12.012}, "sites": [["Cs", "8c", 0.25, 0.25, 0.25], ["K", "4a", 0, 0, 0], ["U", "4b", 0.5, 0.5, 0.5], ["Br", "24e", 0.2589, 0, 0]], "relaxed_in": "r²SCAN+U (U = 1 eV on uranium)", "starting_structure": "a calculated one from the Alexandria database"}, "ground_state": {"method": "r²SCAN+U", "program": "dft", "energy_above_hull_meV_per_atom": 29, "magnetic_order": "ferromagnetic", "kind_of_order_is_decided_in_this_method": false}, "notes_on_the_results": {"notes": ["Holes, whose edge lies at L: 140 mₑ in all directions. Their density-of-states mass, that of one band with both spins which would hold as many carriers as all their valleys do, is 21.8 mₑ. At the edge's own wavevector, the next band of its spin lies 0.04 eV lower. Among the states within 0.1 eV of the edge, that vertical distance falls to zero. The other spin's edge lies about 2.63 eV lower.", "The remaining notes are on the crystal's structure and ground state.", "The magnetic order is undecided, since the lowest states are too close to rank with confidence. The spins lie 8.5 Å or more apart and hardly couple, so they would be paramagnetic at all but the lowest temperatures."], "on_the_method": {"known_error": "We have no test on magnets or on bands as narrow as its holes', whose masses depend strongly on the functional and the U, and whose real carriers often hop as small polarons."}}, "run_times": {"this_property": ["r²SCAN+U single point with band energies, 2 runs (10 atoms, 128 k-points, bands at 10 k-points, spin-polarised): 42 to 59 s each on 4 vCPUs (Intel Xeon).", "r²SCAN+U single point with band energies, 4 runs (10 atoms, 128 k-points, spin-polarised): from 18 s (bands at 21 k-points) to 2.7 min (bands at 320 k-points) on 16 vCPUs (Intel Xeon), summing to 5.4 min.", "BoltzTraP2, band interpolation and Boltzmann transport (10 atoms, 11 bands, 51 irreducible k-points): 6 s on 4 vCPUs (AMD EPYC).", "Together these used 94 vCPU-minutes."]}}